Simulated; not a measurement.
{"formula": "AgAu14Sn", "space_group": "P4/mmm", "property": "relaxed structure and formation energy", "method": {"name": "r²SCAN", "program": "dft", "known_error": "On alloys and other crystals with few anions or none in our tests, it missed measured formation enthalpies by 0.05 eV per atom and volumes by 1.5% on average. Its competing phases and elements may have used any of our builds. Put on one zero, their energies agreed within 0.13 meV per atom in nine of ten, but about one magnetic run in fifty ended in another state."}, "notes": ["A learned potential took the relaxation's first steps, and DFT finished it. No distortion of lower symmetry was looked for, except any that an order of spins or orbitals brings, so the crystal may be unstable against one.", "The values with spin–orbit coupling rest on a further run, with no atom moved. All the others leave it out.", "The hull is built from a list of measured and predicted phases of these elements, in the same method. Most of those were relaxed by a learned potential and then loosely by DFT, which in a few left the potential's cell as it was.", "In our tests the cohesive energies of 22 transition metals missed by 0.4 eV per atom on average, and a compound carries its elements' errors in proportion.", "The states at the Fermi level are averaged over about 0.1 eV.", "A label such as Au1 counts that element's sites, in the structure's order.", "The formation energy is relative to fcc Ag, fcc Au and grey Sn.", "Our list of phases has no other structure of this formula, so none was compared.", "r²SCAN puts grey tin, the reference for Sn, about 0.1 eV per atom too far below white tin, the metal (against the real difference in Mehl et al., arXiv:2010.07168). So a metal's formation energy can be about 0.1 eV too high for each Sn atom, as our fit to measured intermetallics also finds, with a wide scatter. That changes its energy above the hull only where elemental Sn is a competing phase."], "values": {"formation_energy_eV_per_atom": -0.011, "energy_above_hull_meV_per_atom": 21, "cohesive_energy_eV_per_atom": 3.39, "band_gap_eV": 0.0, "states_at_fermi_level_per_eV_per_atom": 0.34, "unenhanced_sommerfeld_coefficient_mJ_per_K2_per_mol_of_atoms": 0.8, "density_g_per_cm3": 17.36, "volume_Å3_per_atom": 17.84, "magnetic_order": "none", "formation_energy_with_spin_orbit_eV_per_atom": -0.008, "band_gap_with_spin_orbit_eV": 0.0, "states_at_fermi_level_with_spin_orbit_per_eV_per_atom": 0.35, "dimensions_of_bonding": 3, "is_polar": false, "nearest_neighbours_Å": {"Au–Au": 2.9, "Ag–Au": 2.93, "Au–Sn": 2.93}, "neighbours": {"Ag": "12 Au (4 at 2.93 and 8 at 2.94 Å) [cuboctahedron]", "Au1, Au2 and Au3": "12 Au at 2.91 to 2.94 Å [cuboctahedron]", "Au4": "2 Ag at 2.93 Å, 2 Sn at 2.93 Å and 8 Au at 2.95 Å [cuboctahedron]", "Au5": "10 Au at 2.90 to 2.95 Å, 1 Ag at 2.94 Å and 1 Sn at 2.96 Å [cuboctahedron]", "Sn": "12 Au (4 at 2.93 and 8 at 2.96 Å) [cuboctahedron]"}, "lowest_mixture_of_other_formulas": [{"formula": "AgAu8", "space_group": "I4/mmm", "share_of_atoms": 0.562, "formation_energy_eV_per_atom": -0.028, "structure_is_from": "Alexandria"}, {"formula": "Au", "share_of_atoms": 0.312}, {"formula": "AuSn", "space_group": "P6_3/mmc", "share_of_atoms": 0.125, "formation_energy_eV_per_atom": -0.13, "structure_is_from": "the Materials Project"}], "energy_above_that_mixture_meV_per_atom": 21}, "structure": {"cell": {"a": 5.851, "c": 8.337}, "sites": [["Ag", "1a", 0, 0, 0], ["Au", "1b", 0, 0, 0.5], ["Au", "1d", 0.5, 0.5, 0.5], ["Au", "2e", 0, 0.5, 0.5], ["Au", "2f", 0, 0.5, 0], ["Au", "8r", 0.248, 0.248, 0.2519], ["Sn", "1c", 0.5, 0.5, 0]], "relaxed_in": "r²SCAN", "before_relaxation": {"source": "a calculated one from the Alexandria database", "space_group": "P4/mmm", "cell": {"a": 5.938, "c": 8.336}, "sites": [["Ag", "1a", 0, 0, 0], ["Au", "1b", 0, 0, 0.5], ["Au", "1d", 0.5, 0.5, 0.5], ["Au", "2e", 0, 0.5, 0.5], ["Au", "2f", 0, 0.5, 0], ["Au", "8r", 0.2484, 0.2484, 0.2528], ["Sn", "1c", 0.5, 0.5, 0]]}}, "notes_on_the_results": {"notes": ["The relaxed crystal is itself among the listed phases, one from Alexandria.", "No lower state came from starting with parallel spins."]}, "run_times": {"relaxation_and_ground_state": ["The learned potential PET-MAD, first guess at the structure, which DFT may not use (16 atoms): 8 s on 4 vCPUs (AMD EPYC).", "r²SCAN single point, 4 runs (16 atoms): from 18 s (108 k-points, light settings) to 34 s (108 k-points, spin-polarised, light settings) on 4 vCPUs (Intel Xeon), summing to 1.9 min.", "r²SCAN single point (16 atoms, 720 k-points): 27 s on 16 vCPUs (Intel Xeon).", "r²SCAN relaxation (16 atoms, 150 k-points, 6 steps): 11 s on 16 vCPUs (Intel Xeon).", "r²SCAN single point with band energies (16 atoms, 150 k-points, bands at 97 k-points): 20 s on 16 vCPUs (Intel Xeon).", "r²SCAN single point with density of states (16 atoms, 64 k-points, 512-point k-mesh for the density of states): 15 s on 16 vCPUs (Intel Xeon).", "r²SCAN+SOC single point with density of states (16 atoms, 64 k-points, 512-point k-mesh for the density of states): 54 s on 16 vCPUs (Intel Xeon).", "Together these used 42 vCPU-minutes."]}}